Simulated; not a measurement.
{"formula": "CsErZnTe3", "space_group": "Cmcm", "property": "relaxed structure and ground state", "method": {"name": "PBEsol", "program": "our DFT code", "in_general": "The crystal is relaxed with density functional theory in our DFT code, a plane-wave PAW code, using PBEsol, a GGA functional, with spin. DFT starts from a learned potential's guess (PET-MAD or PET-OMat) where that lies near the starting structure, and from the starting structure too where the guess goes far. A few collinear magnetic orders are tried wherever a moment survives, and the relaxation keeps the starting symmetry unless such an order lowers it. All this is at 0 K, for perfectly ordered crystals, without zero-point energy, spin–orbit coupling, a Hubbard U or long-range dispersion forces.", "caveats": ["Holding 4f in the core can leave false steps in formation energy against La and Lu, which keep it in the valence. We haven't measured them in PBEsol. A frozen 4f shell overstates the lanthanides' contraction. In our r²SCAN tests against measured cells, insulators' volumes were typically 2% too large with Pr or Nd and 1 to 2% too small with Dy to Tm, against 0.5% too large with Y, La or Lu.", "Spin–orbit coupling, which is left out, may narrow this gap. In our tests on 257 tellurides, pooled over methods from PBE and r²SCAN to hybrids and G₀W₀, it took 0.2 eV off the gap in the median, and up to 0.6.", "Our PAW files hold the 4f electrons of Er in the core, as those of a trivalent ion, so its 4f moments and levels are left out unless a method treats that shell by name."]}, "notes": ["Er is calculated as trivalent, with its 4f electrons held in the core, so their moment and levels are left out. Its PAW file is pslibrary's, regenerated by Quantum ESPRESSO 7.5's atomic code with an added f projector that was set by agreement with VASP.", "Holding 4f in the core can leave false steps in formation energy against La and Lu, which keep it in the valence. We haven't measured them in PBEsol. A frozen 4f shell overstates the lanthanides' contraction. In our r²SCAN tests against measured cells, insulators' volumes were typically 2% too large with Pr or Nd and 1 to 2% too small with Dy to Tm, against 0.5% too large with Y, La or Lu."], "structure": {"cell": {"a": 4.321, "b": 16.784, "c": 11.424}, "sites": [["Cs", "4c", 0, 0.2525, 0.25], ["Er", "4a", 0, 0, 0], ["Zn", "4c", 0, 0.5366, 0.25], ["Te", "4c", 0, 0.9389, 0.25], ["Te", "8f", 0, 0.3793, 0.5563]], "relaxed_in": "PBEsol", "starting_structure": "a measured one from the Crystallography Open Database", "before_relaxation": {"space_group": "Cmcm", "cell": {"a": 4.36, "b": 16.706, "c": 11.534}, "sites": [["Cs", "4c", 0, 0.2552, 0.25], ["Er", "4a", 0, 0, 0], ["Zn", "4c", 0, 0.5398, 0.25], ["Te", "4c", 0, 0.9412, 0.25], ["Te", "8f", 0, 0.3779, 0.5552]]}}, "values": {"volume_Å3_per_atom": 34.52, "density_g_per_cm3": 6.0, "formation_energy_eV_per_atom": -1.071, "band_gap_eV": 1.26, "least_direct_gap_eV": 1.26, "magnetic_order_without_4f_moments": "none"}, "measured": ["Measured at 153 K: a = 4.360 Å, b = 16.706 Å and c = 11.534 Å (Yao et al., Inorganic Chemistry, 2004; COD 4312036). The relaxed volume is 1.4% smaller. In the measured cell, the relaxed fractional coordinates put every atom within 0.06 Å of its measured place."], "notes_on_the_results": {"notes": ["Relaxed CsErZnTe₃: space group Cmcm, 12 atoms in the primitive cell, 34.52 Å³ per atom, 6.00 g/cm³", "Neighbours: Cs has 8 Te (6 at 3.80 and 2 at 4.10 Å). Er has 6 Te at 3.03 Å [ErTe₆ octahedron]. Zn has 4 Te (2 at 2.63 and 2 at 2.71 Å) [ZnTe₄ tetrahedron, angles 106 to 115°]. Te1 has 2 Zn at 2.71 Å (106° apart), 2 Er at 3.03 Å and 2 Cs at 3.80 Å. Te2 has 1 Zn at 2.63 Å, 2 Er at 3.03 Å and 3 Cs (2 at 3.80 and 1 at 4.10 Å). The shortest Er–Zn distance is 3.63 Å.", "Formation energy: −1.071 eV per atom, from bcc Cs (space group Im-3m), hcp Er (space group P6_3/mmc), hcp Zn (space group P6_3/mmc) and trigonal Te (space group P3_121).", "Magnetism: no moments survive from a start with parallel spins. Er's 4f moment is left out, since its 4f electrons are held in the core.", "Band gap (PBEsol): 1.26 eV, direct, at Γ. Spin–orbit coupling, which is left out, may narrow this gap. In our tests on 257 tellurides, pooled over methods from PBE and r²SCAN to hybrids and G₀W₀, it took 0.2 eV off the gap in the median, and up to 0.6."]}, "run_times": {"this_calculation": ["Our DFT code, PBEsol single point, 2 runs (12 atoms): 16 s (120 k-points) and 47 s (24 k-points, spin-polarised) on 4 vCPUs.", "Our DFT code, PBEsol relaxation (12 atoms, 24 k-points, 11 steps): 60 s on 4 vCPUs (AMD EPYC).", "Our DFT code, PBEsol single point with band energies, 2 runs (12 atoms, 24 k-points): 9 s (bands at 8 k-points) and 23 s (bands at 49 k-points) on 4 vCPUs (AMD EPYC).", "Together these used 10 vCPU-minutes."]}}